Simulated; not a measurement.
{"formula": "SmPd2Ge2", "space_group": "I4/mmm", "property": "plasma frequency and Fermi velocity", "method": {"name": "r²SCAN", "program": "Our DFT code and BoltzTraP2 26.3.1", "known_error": "In our tests on 28 metals, its plasma frequencies missed the measured ones by 13% in the median and were mostly too high, most of all in the magnets Fe and FeSn, at 1.7 and 2.6 times the measured."}, "notes": ["BoltzTraP2 interpolated the bands from 180 irreducible k-points. The sums over the Fermi surface are at 300 K, without spin–orbit coupling. The plasma frequency is Drude's, unscreened. All electrons are taken to have one mean free path λ, which isn't calculated. Correlations that make electrons heavier are left out.", "The remaining notes are on the crystal's structure and ground state.", "Sm is calculated as trivalent, with its 4f electrons held in the core, so their moment and levels are left out. Its PAW file is pslibrary's, regenerated with an added f projector that was set by agreement with VASP."], "caution": "The crystal's structure or ground state is in some doubt; see the notes after the results.", "structure": {"cell": {"a": 4.276, "c": 10.142}, "sites": [["Sm", "2a", 0, 0, 0], ["Pd", "4d", 0, 0.5, 0.25], ["Ge", "4e", 0, 0, 0.3792]], "relaxed_in": "r²SCAN", "starting_structure": "a calculated one from the Materials Project"}, "values": {"plasma_frequency_eV": 5.45, "rms_fermi_velocity_1e5_m_per_s": 6.82, "resistivity_times_mean_free_path_1e-16_ohm_m2": 11.8, "lowest_plasma_frequency_eV": 4.67, "highest_plasma_frequency_eV": 6.76, "resistivity_times_mean_free_path_along_best_axis_1e-16_ohm_m2": 8.13, "resistivity_times_mean_free_path_along_worst_axis_1e-16_ohm_m2": 15.1}, "ground_state": {"method": "r²SCAN", "program": "our DFT code", "energy_above_hull_meV_per_atom": 0, "magnetic_order_without_4f_moments": "none"}, "notes_on_the_results": {"notes": ["The plasma frequency is 4.67 eV in the ab plane and 6.76 along c, with a root mean square of 5.45. On their own k-mesh, these sums have 0.45 states per eV and atom at the Fermi level.", "The resistivity times λ is 15.1 × 10⁻¹⁶ Ω m² in the ab plane and 8.13 along c, with a harmonic mean of 11.8.", "The remaining notes are on the crystal's structure and ground state.", "Learned potentials relaxed some other structures of this formula and put them higher, and DFT didn't calculate them, so one may still be lower."]}, "run_times": {"this_property": ["Our DFT code, r²SCAN single point with band energies, 3 runs (5 atoms, 512 k-points): from 9 s (bands at 89 k-points) to 25 s (bands at 320 k-points) on 4 vCPUs (AMD EPYC), summing to 47 s.", "BoltzTraP2, band interpolation and Boltzmann transport, 2 runs (5 atoms, 4 bands): 9 s (89 irreducible k-points) and 10 s (180 irreducible k-points) on 4 vCPUs (AMD EPYC).", "Together these used 4.4 vCPU-minutes."]}}